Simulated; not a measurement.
{"material": "amorphous Si₀.₆Hf₀.₄O₁.₄₅N₀.₃₆ on monolayer WS₂", "family": "amorphous insulators on monolayer channels", "design": {"channel": "WS2", "host": "Si", "guest": "Hf", "share": 0.4, "nitrogen": 0.2}, "what": "one periodic stack of amorphous Si₀.₆Hf₀.₄O₁.₄₅N₀.₃₆ and monolayer WS₂, with two interfaces", "formula": "Hf17W12H8N16O66S24Si26", "method": "A stack is periodic, with one perfect trigonal prismatic sheet of 12 formula units between the two faces of a film of the insulator. The film was melted and quenched alone by the learned potential PET-MAD, with every mass set to 25 u, and four hydrogens on each face, which extra anions balance (two H₂O in an oxide). Restraints kept it within 21 Å, the anions apart, and each hydrogen on an anion near its face. That potential, with D3's dispersion, laid the sheet on the film and set the stack's height. Then r²SCAN+rVV10 relaxed its atoms for up to about eight steps at Γ, and r²SCAN at one other k-point lined up the sheet and the film's middle by the potentials at their atoms. The insulator's edges are medians over 6 cells of the glass alone, which PET-MAD quenched and r²SCAN relaxed. They are from PBE0 with 1/ε∞ of exact exchange, in one snapshot of PET-MAD's zero-point and 300 K vibrations. The sheet is cut from the 2H crystal, as r²SCAN+rVV10 relaxes that. Its edges are the free sheet's in HSE06, each moved as spin–orbit coupling moves r²SCAN's. The code is our DFT code, but for the crystal, the spin–orbit shifts and the glass's ε∞, which are VASP's.", "check_against_measurements": {"summary": "This method failed its check, against 20 barriers for holes by photoemission on MoS₂ and WS₂ of one or more layers. A change of insulator was 1.31 eV off (root mean square), where 0.5 was allowed and predicting no change gives 1.28. The values were 1.0 eV off, and the worst, one each of TiO₂ and ZnO, 2.5 eV. Three changes of channel on silica were 0.95 eV off, against 0.57. Six conduction edges by internal photoemission were from 0.4 eV too low to 1.4 eV too high. These figures are from before hydrogen was tethered to the anions in the melt. The channel's gap, which the barrier for electrons subtracts, is unchecked, as are the density, the permittivity and the bonds.", "properties": {}}, "caveats": ["The barriers rest on the dipoles of the film's faces, which the potential and the assumed amount of hydrogen set, and the standard errors leave that out. The potential feels no long-range field, and nothing keeps a film unpolarised. So a stack's barriers are for the film's middle, between faces whose own can differ by 2 eV. An insulator that is grown on a sheet may meet it quite differently, and its screening of the sheet's gap isn't included.", "A stack has a gap if r²SCAN gives it over 0.3 eV at its one k-point. The others are averaged in, and the mean is unsound if they are the majority.", "By our own rule, a cell is partly crystallised if its cations' strongest Bragg peak is over half a perfect crystal's. Glassy ones have 0.15 to 0.4 of it, and some lie between.", "The hybrid's gaps of these glasses can miss those of real films by about 2 eV either way. Silica's is 9.9 eV against a measured 8.9 (Afanas'ev and Stesmans, 2000).", "The quick quench leaves defects in some films, such as molecules of water, or silicon with under four anions."], "against_photoemission": "This very pair wasn't compared. In the check's SiO₂ on monolayer WS₂, the barrier for holes is 0.97 eV above one group's measured value. In the check's SiO₂ on multilayer WS₂, the insulator's conduction edge over the channel's valence edge is 0.59 eV above one group's measured value, and the barrier for holes is 0.85 eV above one group's measured value. Nitrogen moves the valence edge, and this design may miss by another amount.", "this_stack": {"electron_barrier_ev": 0.975, "hole_barrier_ev": 3.241, "r2scan_gap_at_one_k_point_ev": 2.282}, "mean_of_all_stacks": {"electron_barrier_ev": 1.906, "hole_barrier_ev": 2.307, "percent_with_a_gap": 93.75}, "partly_crystallised": false, "strongest_bragg_peak_of_the_cations": 0.223, "closest_pair_across_without_hydrogen": {"atoms": "S–O", "angstrom": 3.04}, "hydrogens_on_no_anion": 0, "oxygens_with_two_or_more_hydrogens": 0, "silicons_with_under_four_anions": 1, "quench_ps": 14.7, "structure_from_learned_potential": {"lattice_angstrom": [[10.97, 0.0, 0.0], [-5.485, 9.5, 0.0], [0.0, 0.0, 28.54]], "sites_fractional": [["W", 0.1755, 0.6497, 0.0494], ["S", 0.8429, 0.3167, 0.9955], ["S", 0.8423, 0.3169, 0.1047], ["W", 0.3427, 0.983, 0.0499], ["S", 0.0088, 0.6502, 0.9948], ["S", 0.0098, 0.6506, 0.1046], ["W", 0.1759, 0.1495, 0.0505], ["S", 0.842, 0.8168, 0.9955], ["S", 0.843, 0.8174, 0.1049], ["W", 0.3432, 0.4833, 0.0504], ["S", 0.0101, 0.1508, 0.9956], ["S", 0.0096, 0.151, 0.1049], ["W", 0.5091, 0.8162, 0.05], ["S", 0.1769, 0.4826, 0.9953], ["S", 0.1762, 0.4842, 0.1046], ["W", 0.5106, 0.3166, 0.0501], ["S", 0.1762, 0.984, 0.9954], ["S", 0.1767, 0.9833, 0.1048], ["W", 0.6759, 0.6499, 0.0505], ["S", 0.3435, 0.3162, 0.9964], ["S", 0.3437, 0.3159, 0.1045], ["W", 0.8427, 0.9834, 0.0502], ["S", 0.509, 0.6492, 0.9956], ["S", 0.5089, 0.6503, 0.1051], ["W", 0.6757, 0.15, 0.05], ["S", 0.3434, 0.8167, 0.9949], ["S", 0.3415, 0.8156, 0.1039], ["W", 0.8426, 0.4839, 0.05], ["S", 0.5095, 0.1495, 0.9951], ["S", 0.5091, 0.1497, 0.1044], ["W", 0.009, 0.8167, 0.05], ["S", 0.6759, 0.4838, 0.9954], ["S", 0.6761, 0.4834, 0.1051], ["W", 0.0097, 0.3172, 0.0501], ["S", 0.676, 0.9834, 0.9953], ["S", 0.6755, 0.9836, 0.1046], ["Hf", 0.8965, 0.0653, 0.2902], ["Si", 0.9574, 0.0564, 0.7171], ["O", 0.9555, 0.2792, 0.4201], ["Si", 0.2782, 0.0958, 0.7147], ["O", 0.5013, 0.9421, 0.8641], ["Si", 0.8592, 0.5198, 0.5287], ["O", 0.1095, 0.1601, 0.6097], ["O", 0.9701, 0.463, 0.5257], ["O", 0.6426, 0.2217, 0.8431], ["O", 0.391, 0.8809, 0.365], ["Si", 0.6834, 0.7704, 0.7001], ["N", 0.6854, 0.3869, 0.5139], ["O", 0.6923, 0.7236, 0.6447], ["Hf", 0.2867, 0.2339, 0.2482], ["Si", 0.3446, 0.3615, 0.4387], ["O", 0.6234, 0.8097, 0.4409], ["O", 0.9617, 0.4345, 0.6884], ["O", 0.2397, 0.762, 0.8149], ["O", 0.055, 0.8918, 0.6288], ["O", 0.595, 0.7642, 0.3417], ["O", 0.3627, 0.1179, 0.2209], ["O", 0.3777, 0.932, 0.2767], ["O", 0.9479, 0.5329, 0.8569], ["O", 0.4243, 0.3118, 0.476], ["O", 0.3341, 0.7783, 0.5271], ["O", 0.9139, 0.875, 0.3192], ["O", 0.6003, 0.6262, 0.7289], ["N", 0.29, 0.3787, 0.2039], ["Si", 0.5624, 0.6458, 0.4633], ["O", 0.6115, 0.1631, 0.2552], ["O", 0.3951, 0.3553, 0.3869], ["O", 0.4835, 0.1199, 0.4991], ["Si", 0.6009, 0.0626, 0.827], ["O", 0.2654, 0.3389, 0.9012], ["Hf", 0.165, 0.5579, 0.6757], ["O", 0.6639, 0.9503, 0.5192], ["Si", 0.1952, 0.3252, 0.8502], ["Si", 0.0527, 0.3887, 0.5456], ["O", 0.2064, 0.474, 0.8381], ["Si", 0.9149, 0.5432, 0.7082], ["O", 0.1778, 0.9179, 0.3301], ["N", 0.4149, 0.9779, 0.6013], ["Hf", 0.6698, 0.7999, 0.5715], ["O", 0.4772, 0.9705, 0.1901], ["O", 0.4584, 0.7373, 0.598], ["O", 0.6003, 0.855, 0.7051], ["O", 0.5317, 0.2854, 0.6056], ["O", 0.3407, 0.7799, 0.6819], ["O", 0.0291, 0.2019, 0.8509], ["Hf", 0.7771, 0.3986, 0.8134], ["Si", 0.3421, 0.9623, 0.3292], ["O", 0.8361, 0.7824, 0.571], ["O", 0.604, 0.2818, 0.4209], ["Si", 0.0141, 0.8181, 0.3411], ["N", 0.8712, 0.4941, 0.3998], ["O", 0.8493, 0.8855, 0.7122], ["O", 0.962, 0.6594, 0.3186], ["Si", 0.8347, 0.5162, 0.3433], ["O", 0.9368, 0.5607, 0.7643], ["O", 0.5766, 0.6694, 0.5194], ["N", 0.7504, 0.3435, 0.3259], ["N", 0.1218, 0.0916, 0.7021], ["Hf", 0.2223, 0.8594, 0.652], ["N", 0.7193, 0.9938, 0.6091], ["Hf", 0.8637, 0.6463, 0.4345], ["O", 0.2104, 0.6014, 0.7434], ["Si", 0.4565, 0.0483, 0.2356], ["Hf", 0.5969, 0.4457, 0.7389], ["O", 0.1857, 0.3967, 0.6582], ["O", 0.7523, 0.0661, 0.8273], ["N", 0.8115, 0.5114, 0.588], ["O", 0.8936, 0.0413, 0.4634], ["O", 0.7013, 0.5507, 0.3389], ["Si", 0.7212, 0.974, 0.4636], ["O", 0.9456, 0.114, 0.7666], ["Si", 0.798, 0.1597, 0.5957], ["Si", 0.3017, 0.6722, 0.571], ["O", 0.6955, 0.3133, 0.7463], ["N", 0.9652, 0.2889, 0.5962], ["O", 0.2759, 0.2854, 0.8098], ["N", 0.6667, 0.0608, 0.4309], ["N", 0.2443, 0.9287, 0.7239], ["N", 0.7309, 0.0937, 0.3367], ["O", 0.9279, 0.6621, 0.4999], ["Si", 0.0551, 0.2536, 0.6383], ["N", 0.4344, 0.229, 0.7342], ["N", 0.3029, 0.0931, 0.6515], ["O", 0.4409, 0.3514, 0.2898], ["O", 0.7592, 0.9029, 0.2577], ["O", 0.1754, 0.2528, 0.4419], ["Hf", 0.5833, 0.918, 0.3737], ["Hf", 0.5405, 0.9217, 0.6504], ["O", 0.7695, 0.5377, 0.6904], ["Si", 0.1365, 0.0596, 0.6432], ["Hf", 0.7047, 0.7283, 0.2968], ["O", 0.9862, 0.8098, 0.3969], ["O", 0.9282, 0.3328, 0.8015], ["O", 0.3994, 0.5287, 0.4509], ["Si", 0.9112, 0.1784, 0.8122], ["O", 0.029, 0.6821, 0.6755], ["O", 0.6667, 0.5985, 0.4417], ["O", 0.4333, 0.1282, 0.3401], ["Hf", 0.8586, 0.6912, 0.6266], ["Si", 0.4639, 0.1318, 0.6317], ["O", 0.1927, 0.6741, 0.6108], ["N", 0.522, 0.029, 0.7723], ["O", 0.2168, 0.505, 0.5566], ["Si", 0.7398, 0.209, 0.2922], ["Si", 0.6709, 0.3511, 0.573], ["O", 0.6956, 0.2093, 0.574], ["Hf", 0.7754, 0.2584, 0.3953], ["Hf", 0.1088, 0.5577, 0.8066], ["Hf", 0.5269, 0.3331, 0.3473], ["N", 0.5584, 0.1107, 0.6761], ["Si", 0.0161, 0.211, 0.4562], ["Hf", 0.3403, 0.8376, 0.7552], ["O", 0.935, 0.1502, 0.676], ["O", 0.6115, 0.6011, 0.2444], ["O", 0.0371, 0.2716, 0.5095], ["Hf", 0.4887, 0.9746, 0.5347], ["Si", 0.5529, 0.1615, 0.7336], ["O", 0.653, 0.4796, 0.8029], ["O", 0.0952, 0.1393, 0.2729], ["O", 0.8767, 0.2249, 0.2643], ["Si", 0.5517, 0.2769, 0.4746], ["H", 0.5396, 0.9338, 0.1948], ["H", 0.3796, 0.4665, 0.1942], ["H", 0.2055, 0.3838, 0.1925], ["H", 0.5537, 0.5029, 0.2533], ["H", 0.9572, 0.6108, 0.8752], ["H", 0.4027, 0.8822, 0.8564], ["H", 0.2377, 0.2549, 0.9191], ["H", 0.3591, 0.2843, 0.8197]]}, "structure_after_r2scan": {"lattice_angstrom": [[10.97, 0.0, 0.0], [-5.485, 9.5, 0.0], [0.0, 0.0, 28.54]], "sites_fractional": [["W", 0.2117, 0.6244, 0.0405], ["S", 0.8784, 0.2905, 0.9859], ["S", 0.8779, 0.2908, 0.0959], ["W", 0.3786, 0.9576, 0.0411], ["S", 0.0444, 0.6245, 0.9856], ["S", 0.0451, 0.6242, 0.0957], ["W", 0.2117, 0.1237, 0.0417], ["S", 0.8779, 0.7909, 0.986], ["S", 0.8781, 0.7909, 0.096], ["W", 0.3783, 0.4572, 0.0413], ["S", 0.0459, 0.1246, 0.9862], ["S", 0.0444, 0.124, 0.0963], ["W", 0.5446, 0.7905, 0.0409], ["S", 0.2118, 0.4571, 0.986], ["S", 0.2112, 0.4583, 0.0958], ["W", 0.5461, 0.2904, 0.0411], ["S", 0.2119, 0.9581, 0.9862], ["S", 0.2117, 0.9567, 0.0964], ["W", 0.7114, 0.624, 0.041], ["S", 0.3793, 0.2899, 0.9872], ["S", 0.3796, 0.2903, 0.0962], ["W", 0.8781, 0.9575, 0.041], ["S", 0.5444, 0.6234, 0.9861], ["S", 0.5449, 0.6241, 0.0961], ["W", 0.7114, 0.1238, 0.0409], ["S", 0.3786, 0.7914, 0.9857], ["S", 0.3777, 0.7901, 0.0957], ["W", 0.8783, 0.4574, 0.0408], ["S", 0.5451, 0.1238, 0.9858], ["S", 0.5454, 0.1242, 0.096], ["W", 0.0448, 0.7911, 0.041], ["S", 0.7117, 0.4576, 0.9859], ["S", 0.7122, 0.4576, 0.096], ["W", 0.0449, 0.2908, 0.0411], ["S", 0.7115, 0.9572, 0.9859], ["S", 0.7111, 0.9572, 0.096], ["Hf", 0.8885, 0.0704, 0.2933], ["Si", 0.9481, 0.0614, 0.7191], ["O", 0.94, 0.2911, 0.4242], ["Si", 0.2699, 0.0992, 0.7178], ["O", 0.5004, 0.9515, 0.868], ["Si", 0.8488, 0.5294, 0.5315], ["O", 0.1029, 0.1681, 0.6125], ["O", 0.9595, 0.4716, 0.5286], ["O", 0.6394, 0.2322, 0.8464], ["O", 0.3738, 0.8894, 0.3705], ["Si", 0.6731, 0.7755, 0.7031], ["N", 0.6741, 0.3965, 0.5171], ["O", 0.6788, 0.7267, 0.6478], ["Hf", 0.2711, 0.2227, 0.2459], ["Si", 0.3363, 0.3757, 0.4399], ["O", 0.6154, 0.822, 0.4448], ["O", 0.952, 0.4413, 0.6916], ["O", 0.2401, 0.7733, 0.8178], ["O", 0.0468, 0.8988, 0.6318], ["O", 0.5798, 0.7734, 0.348], ["O", 0.356, 0.1124, 0.2221], ["O", 0.3705, 0.9328, 0.2809], ["O", 0.9429, 0.5471, 0.8596], ["O", 0.4132, 0.3267, 0.4786], ["O", 0.3324, 0.7921, 0.5301], ["O", 0.8984, 0.8811, 0.3225], ["O", 0.5899, 0.633, 0.7325], ["N", 0.2775, 0.359, 0.1976], ["Si", 0.5542, 0.6574, 0.4656], ["O", 0.6023, 0.1618, 0.2581], ["O", 0.3879, 0.3673, 0.3884], ["O", 0.4672, 0.133, 0.5048], ["Si", 0.599, 0.0726, 0.8311], ["O", 0.2808, 0.3272, 0.8916], ["Hf", 0.1555, 0.5661, 0.679], ["O", 0.6633, 0.9613, 0.5235], ["Si", 0.201, 0.3414, 0.8463], ["Si", 0.0445, 0.3994, 0.5479], ["O", 0.2012, 0.4879, 0.8418], ["Si", 0.9055, 0.5504, 0.7119], ["O", 0.1651, 0.9253, 0.3298], ["N", 0.4113, 0.9875, 0.604], ["Hf", 0.6587, 0.8057, 0.5746], ["O", 0.4685, 0.9604, 0.194], ["O", 0.4492, 0.743, 0.6017], ["O", 0.5914, 0.862, 0.7086], ["O", 0.5256, 0.2933, 0.6093], ["O", 0.3326, 0.7863, 0.6848], ["O", 0.0363, 0.2136, 0.8484], ["Hf", 0.7722, 0.4095, 0.8175], ["Si", 0.3298, 0.9684, 0.3318], ["O", 0.8262, 0.7894, 0.575], ["O", 0.5885, 0.2865, 0.425], ["Si", 0.0021, 0.8258, 0.3426], ["N", 0.8524, 0.5029, 0.4022], ["O", 0.8407, 0.8903, 0.7131], ["O", 0.948, 0.6664, 0.3212], ["Si", 0.8178, 0.5239, 0.3452], ["O", 0.9314, 0.5693, 0.7679], ["O", 0.5669, 0.6777, 0.522], ["N", 0.7338, 0.3509, 0.3282], ["N", 0.1129, 0.0955, 0.7052], ["Hf", 0.214, 0.8653, 0.655], ["N", 0.7104, 0.0006, 0.6124], ["Hf", 0.857, 0.6596, 0.4371], ["O", 0.2019, 0.6077, 0.7465], ["Si", 0.4494, 0.0432, 0.238], ["Hf", 0.5846, 0.4527, 0.7441], ["O", 0.1764, 0.4057, 0.6605], ["O", 0.7518, 0.0786, 0.8326], ["N", 0.8027, 0.5201, 0.5911], ["O", 0.887, 0.0532, 0.4645], ["O", 0.6854, 0.5592, 0.3388], ["Si", 0.7147, 0.9862, 0.4673], ["O", 0.9296, 0.1166, 0.7679], ["Si", 0.7897, 0.1654, 0.5969], ["Si", 0.2954, 0.6836, 0.5735], ["O", 0.6866, 0.3233, 0.75], ["N", 0.9568, 0.2967, 0.5983], ["O", 0.2863, 0.3354, 0.7996], ["N", 0.6504, 0.0704, 0.4377], ["N", 0.2394, 0.9333, 0.727], ["N", 0.7121, 0.1009, 0.3428], ["O", 0.9188, 0.6718, 0.5028], ["Si", 0.0473, 0.2619, 0.6405], ["N", 0.4236, 0.2303, 0.7398], ["N", 0.2953, 0.1001, 0.6549], ["O", 0.4157, 0.3487, 0.2895], ["O", 0.743, 0.9124, 0.2619], ["O", 0.1659, 0.269, 0.4425], ["Hf", 0.5663, 0.9266, 0.3794], ["Hf", 0.533, 0.9296, 0.6536], ["O", 0.7608, 0.5473, 0.6951], ["Si", 0.1291, 0.0668, 0.6459], ["Hf", 0.6819, 0.7366, 0.3008], ["O", 0.9815, 0.8204, 0.3989], ["O", 0.9227, 0.342, 0.8034], ["O", 0.3916, 0.5432, 0.4519], ["Si", 0.9079, 0.1889, 0.8142], ["O", 0.0219, 0.6885, 0.6789], ["O", 0.6598, 0.6113, 0.4445], ["O", 0.4205, 0.1349, 0.3418], ["Hf", 0.8489, 0.6992, 0.6304], ["Si", 0.4569, 0.139, 0.6349], ["O", 0.1859, 0.6854, 0.6132], ["N", 0.5196, 0.0377, 0.7762], ["O", 0.2089, 0.5163, 0.5585], ["Si", 0.7267, 0.2135, 0.2968], ["Si", 0.6627, 0.3592, 0.5759], ["O", 0.6872, 0.2156, 0.5749], ["Hf", 0.7586, 0.2675, 0.3994], ["Hf", 0.1037, 0.5712, 0.8103], ["Hf", 0.5105, 0.3404, 0.3457], ["N", 0.549, 0.1175, 0.6801], ["Si", 0.0068, 0.2243, 0.4582], ["Hf", 0.3387, 0.8453, 0.7582], ["O", 0.9281, 0.1568, 0.678], ["O", 0.5688, 0.6111, 0.2512], ["O", 0.0283, 0.2818, 0.512], ["Hf", 0.4863, 0.99, 0.5363], ["Si", 0.5461, 0.1689, 0.7378], ["O", 0.6511, 0.4927, 0.8062], ["O", 0.0798, 0.1355, 0.2706], ["O", 0.8686, 0.2325, 0.2717], ["Si", 0.538, 0.2877, 0.4781], ["H", 0.5247, 0.9172, 0.2002], ["H", 0.3608, 0.4294, 0.1785], ["H", 0.2034, 0.389, 0.1978], ["H", 0.4993, 0.5134, 0.2575], ["H", 0.9547, 0.5803, 0.8915], ["H", 0.4008, 0.8939, 0.8618], ["H", 0.2238, 0.2724, 0.9177], ["H", 0.3178, 0.2676, 0.7998]]}, "definitions": "The barrier for holes is the channel's valence edge less the insulator's, and that for electrons is the insulator's conduction edge less the channel's. By our own rule, the glass's valence edge passes over one filled level for every 20 anions, which in oxides usually puts it 0.2 to 0.7 eV under the highest, and with nitrogen can put it further. Its conduction edge passes over up to as many empty levels that are spread over fewer than ten atoms.", "run_times": ["r²SCAN and HSE06 on the channel in our DFT code, 2 runs (3 to 12 atoms): 22 to 28 s each on 16 vCPUs (AMD EPYC, Intel Xeon).", "melt, quench and vibrations of the glass with PET-MAD, 6 runs (113 atoms): 1,573 to 2,464 s each on 4 vCPUs (AMD EPYC, Intel Xeon).", "r²SCAN relaxation of the glass in our DFT code, 6 runs (113 atoms): 252 to 396 s each on 16 vCPUs (AMD EPYC).", "levels of the glass in our DFT code, once with HSE06 and twice with dielectric-dependent PBE0, 6 runs (113 atoms): 564 to 727 s each on 16 vCPUs (AMD EPYC, Intel Xeon).", "melt and quench of the film with PET-MAD, 16 runs (133 atoms): 2,089 to 2,672 s each on 4 vCPUs (AMD EPYC).", "relaxation of the sheet on the film with PET-MAD and D3, 16 runs (169 atoms): 329 to 897 s each on 4 vCPUs (AMD EPYC).", "r²SCAN+rVV10 relaxation of the stack in our DFT code, 16 runs (169 atoms): 70 to 171 s each on 16 vCPUs (AMD EPYC, Intel Xeon)."]}